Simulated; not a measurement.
{"formula": "LaSbO4", "space_group": "C2/c", "property": "phonon spectrum", "method": {"name": "harmonic phonons by finite displacements in r²SCAN", "program": "The DFT code for the forces and phonopy 4.13 for the interpolation, with our own scripts for the force constants and sums", "known_error": "In our tests of r²SCAN on insulators without moments, the highest optical frequency at Γ, without any longitudinal shift, was typically 1.3% from the measured one (91 crystals) and the entropy at 298 K 1.2% (62), with nine in ten within about 6 and 4%, but one soft polar mode was 30% too low."}, "notes": ["The force constants are from frozen waves at 6 distinct wavevectors, on a superlattice that is at least 10 Å across.", "The LO–TO splitting is from Born charges and ε∞ found by perturbation theory with r²SCAN.", "The optical frequencies at Γ are without the shift of the longitudinal modes.", "The sums over the modes are given whether or not the crystal survives to each temperature, and leave out anharmonicity and thermal expansion.", "An instability between the calculated wavevectors could be missed, as could a weak one to a uniform strain.", "The Debye temperature is that of a Debye spectrum with the same mean frequency, and can lie far from the usual one, which rests on the sound waves.", "The dispersion's lines are in the reciprocal axes of the conventional cell, and run from Γ up to the wave that doubles the primitive cell. A point with * is interpolated, which is least sure for the lowest branches, and can make a real mode imaginary. At ζ = 0 the longitudinal modes have their shift for that direction.", "Wavevectors q are in the reciprocal axes of the conventional cell. After ≡ comes the shortest equivalent one.", "The values leave out spin–orbit coupling.", "The remaining notes are on the crystal's structure and ground state.", "The gap in r²SCAN is typically 20 to 30% too narrow, by our tests."], "caution": "The crystal's structure or ground state is in some doubt; see the notes after the results.", "structure": {"cell": {"a": 7.2, "b": 11.349, "c": 5.107, "beta": 126.56}, "sites": [["La", "4e", 0, 0.1436, 0.25], ["Sb", "4e", 0, 0.587, 0.25], ["O", "8f", 0.1506, 0.2959, 0.664], ["O", "8f", 0.2143, 0.4666, 0.2128]], "relaxed_in": "r²SCAN", "starting_structure": "a calculated one from the Alexandria database"}, "values": {"has_imaginary_modes": false, "highest_frequency_cm-1": 734, "optical_frequencies_at_gamma_cm-1": [97, 128, 143, 145, 153, 165, 189, 207, 212, 219, 249, 254, 277, 288, 309, 314, 325, 337, 348, 377, 382, 387, 468, 474, 514, 525, 579, 607, 619, 627, 647, 685, 715], "highest_longitudinal_frequency_at_gamma_cm-1": 734, "frequencies_at_zone_boundary_cm-1": {"q = (1, 0, 0) ≡ (0, 1, 0)": [73, 80, 92, 99, 109, 128, 141, 145, 169, 179, 189, 209, 218, 241, 259, 265, 295, 300, 300, 329, 364, 373, 383, 387, 434, 457, 506, 518, 528, 607, 616, 626, 638, 642, 712, 728], "q = (1/2, 1/2, 0)": [77, 82, 101, 105, 110, 138, 142, 158, 172, 183, 197, 220, 220, 235, 275, 280, 281, 298, 320, 333, 353, 361, 399, 404, 428, 444, 448, 509, 578, 589, 611, 637, 649, 663, 702, 718], "q = (0, 0, 1/2)": [79, 79, 107, 107, 124, 124, 135, 135, 181, 181, 216, 216, 255, 255, 282, 282, 311, 311, 340, 340, 353, 353, 397, 397, 442, 442, 482, 482, 578, 578, 605, 605, 665, 665, 702, 702], "q = (1, 0, 1/2)": [82, 82, 90, 90, 119, 119, 146, 146, 187, 187, 223, 223, 237, 237, 267, 267, 290, 290, 332, 332, 371, 371, 428, 428, 446, 446, 466, 466, 590, 590, 604, 604, 651, 651, 708, 708], "q = (1/2, 1/2, 1/2)": [88, 99, 100, 109, 110, 133, 142, 167, 170, 177, 212, 225, 234, 253, 255, 279, 289, 306, 336, 345, 351, 386, 404, 414, 435, 446, 474, 487, 572, 579, 601, 615, 619, 695, 697, 726]}, "dispersion_cm-1": {"(ζ, 0, 0)": {"ζ = 0": [0, 0, 0, 97, 128, 143, 145, 163, 189, 192, 211, 212, 219, 249, 254, 278, 288, 309, 314, 325, 348, 377, 379, 387, 407, 468, 474, 514, 579, 601, 607, 627, 647, 682, 685, 715], "ζ = 1/2*": [76, 79, 102, 105, 121, 138, 139, 156, 172, 184, 197, 217, 222, 243, 261, 281, 286, 300, 314, 336, 339, 389, 396, 404, 409, 438, 461, 509, 568, 605, 605, 637, 652, 665, 696, 719], "ζ = 1": [73, 80, 92, 99, 109, 128, 141, 145, 169, 179, 189, 209, 218, 241, 259, 265, 295, 300, 300, 329, 364, 373, 383, 387, 434, 457, 506, 518, 528, 607, 616, 626, 638, 642, 712, 728]}, "(0, ζ, 0)": {"ζ = 0": [0, 0, 0, 97, 128, 143, 153, 165, 169, 189, 207, 212, 219, 249, 257, 277, 288, 309, 325, 328, 337, 348, 377, 382, 468, 474, 508, 515, 525, 579, 619, 627, 636, 647, 715, 729], "ζ = 1/2*": [45, 52, 72, 90, 125, 126, 147, 165, 165, 185, 202, 206, 219, 249, 261, 269, 291, 307, 308, 325, 353, 364, 374, 386, 455, 462, 507, 517, 527, 592, 616, 633, 633, 645, 712, 729], "ζ = 1": [73, 80, 92, 99, 109, 128, 141, 145, 169, 179, 189, 209, 218, 241, 259, 265, 295, 300, 300, 329, 364, 373, 383, 387, 434, 457, 506, 518, 528, 607, 616, 626, 638, 642, 712, 728]}, "(0, 0, ζ)": {"ζ = 0": [0, 0, 0, 97, 128, 143, 145, 164, 167, 189, 212, 219, 237, 249, 254, 288, 309, 313, 314, 325, 342, 348, 377, 387, 397, 468, 474, 514, 579, 584, 607, 627, 647, 685, 697, 715], "ζ = 1/4*": [56, 64, 94, 105, 128, 130, 146, 150, 175, 186, 202, 229, 234, 249, 276, 291, 311, 312, 323, 335, 339, 369, 370, 389, 412, 466, 477, 490, 574, 589, 596, 631, 643, 685, 693, 714], "ζ = 1/2": [79, 79, 107, 107, 124, 124, 135, 135, 181, 181, 216, 216, 255, 255, 282, 282, 311, 311, 340, 340, 353, 353, 397, 397, 442, 442, 482, 482, 578, 578, 605, 605, 665, 665, 702, 702]}}, "density_of_states": {"bin_width_cm-1": 40, "percent_of_modes": [0, 3, 10, 9, 7, 8, 7, 8, 7, 6, 6, 6, 3, 1, 5, 7, 3, 5, 1]}, "mean_frequency_cm-1": 346, "mean_frequency_by_element_cm-1": {"La": 141, "Sb": 228, "O": 426}, "debye_temperature_of_the_mean_frequency_K": 663, "widest_gap_cm-1": 7, "branch_groups": [{"branches": 28, "range_cm-1": [0, 518], "kinetic_energy_percent": {"O": 59, "La": 21, "Sb": 20}}, {"branches": 8, "range_cm-1": [525, 734], "kinetic_energy_percent": {"O": 94}}], "zero_point_energy_meV_per_atom": 64.3, "vibrational_free_energy_meV_per_atom": {"50 K": 64, "100 K": 62, "200 K": 53, "298 K": 36, "600 K": -53, "1000 K": -226}, "vibrational_entropy_J_per_K_mol_atoms": {"50 K": 1.3, "100 K": 5.0, "200 K": 13.2, "298 K": 20.2, "600 K": 35.3, "1000 K": 47.4}, "isochoric_heat_capacity_J_per_K_mol_atoms": {"50 K": 3.1, "100 K": 8.2, "200 K": 15.5, "298 K": 19.3, "600 K": 23.2, "1000 K": 24.3}, "isochoric_specific_heat_at_298_K_J_per_g_K": 0.357, "mean_on_site_force_constant_N_per_m": {"La": 203, "Sb": 539, "O": 199}, "rms_displacement_along_one_axis_at_298_K_Å": {"La": 0.068, "Sb": 0.059, "O": 0.081}, "rms_displacement_along_one_axis_at_0_K_Å": {"La": 0.032, "Sb": 0.03, "O": 0.056}, "rms_displacement_by_axis_at_298_K_Å": {"La": {"a": 0.066, "b": 0.068, "c": 0.073}, "Sb": {"a": 0.058, "b": 0.063, "c": 0.052}, "O": {"a": 0.079, "b": 0.081, "c": 0.08}}}, "ground_state": {"method": "r²SCAN", "program": "dft", "energy_above_hull_meV_per_atom": 43, "magnetic_order": "none"}, "notes_on_the_results": {"notes": ["The zone's boundary is listed only where a wave doubles the cell. The softest mode there has 60% of its kinetic energy on La, 27% on Sb and 14% on O, and moves the atoms mostly along a.", "The remaining notes are on the crystal's structure and ground state.", "The crystal lies 43 meV per atom above another structure of this formula, one from the Materials Project in space group P2_1/c."]}, "run_times": {"this_property": ["r²SCAN single point, 21 runs (12 atoms, 96 k-points): 23 to 36 s each on 4 vCPUs (Intel Xeon), summing to 10 min.", "r²SCAN single point, 64 runs (24 atoms, 48 k-points): 6 to 27 s each on 16 vCPUs, summing to 13 min.", "r²SCAN DFPT permittivity and Born charges with their ground state (12 atoms, 60 k-points, further k-points of its own for the field's response): 11 s on 16 vCPUs (Intel Xeon).", "phonopy, phonon spectrum and thermal properties from given force constants (12 atoms): 5 s on 4 vCPUs (AMD EPYC).", "phonopy, phonon density of states from given force constants (12 atoms): 3 s on 4 vCPUs (AMD EPYC).", "phonopy, phonon dispersion from given force constants (12 atoms): 2 s on 4 vCPUs (AMD EPYC).", "Together these used 4.2 vCPU-hours."]}}